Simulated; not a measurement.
{"formula": "KPt2S3", "space_group": "R-3m", "property": "Seebeck coefficient against doping and temperature", "of": {"carriers": "holes"}, "method": {"name": "Boltzmann equation at a constant relaxation time, on HSE06's bands with spin–orbit coupling, as our own script fitted them to its levels and r²SCAN's", "program": "The DFT code and BoltzTraP2 26.3.1", "known_error": "In our only tests with gaps over 1 eV in r²SCAN, on three oxides and TiCoSb, whose gaps reach 2.2 eV, it fell short of all 14 measured coefficients, typically by a third."}, "notes": ["BoltzTraP2 interpolated the bands from 118 k-points that symmetry leaves distinct, and misses further points near the edges by about 3 meV.", "Each mass is that of one parabolic band with as many holes and the same conductivity or Seebeck coefficient.", "The values without an axis are for grains of all orientations side by side.", "While one sign of carrier conducts, the coefficient depends on how the relaxation time changes with energy, and not on its length. The second set of values has scattering in proportion to the density of states, which in doped crystals missed measurements by more, nearly always falling short, and sometimes had the wrong sign.", "The highest power factor is sought among the dopings of 10¹⁷ to 10²¹ per cm³ that give the coefficient the carriers' own sign, and leave the Fermi level within 0.5 eV of the gap.", "Doping only moves the Fermi level in the static crystal's bands, which is crude at 10²¹ per cm³. Phonon drag and polarons are left out, and whether the crystal can be so doped or so heated isn't calculated.", "The remaining notes are on the crystal's structure and ground state.", "The gap in r²SCAN is typically 20 to 30% too narrow, by our tests."], "values": {"net_doping_per_cm3": [1e+18, 1e+19, 1e+20, 1e+21], "seebeck_coefficient_microvolt_per_K": {"300 K": [681, 483, 287, 100], "600 K": [738, 540, 342, 143], "900 K": [774, 575, 377, 179]}, "seebeck_coefficient_with_scattering_by_density_of_states_microvolt_per_K": {"300 K": [624, 427, 237, 82], "600 K": [709, 511, 314, 122], "900 K": [754, 556, 358, 164]}, "seebeck_coefficient_by_axis_microvolt_per_K": {"a": {"300 K": [689, 491, 295, 105], "600 K": [746, 548, 349, 150], "900 K": [783, 585, 386, 190]}, "c": {"300 K": [662, 464, 268, 86], "600 K": [718, 519, 321, 119], "900 K": [743, 544, 346, 142]}}, "conductivity_over_relaxation_time_1e18_per_ohm_m_s": {"300 K": [0.014, 0.14, 1.4, 12], "600 K": [0.011, 0.11, 1.0, 9.0], "900 K": [0.0079, 0.078, 0.77, 6.8]}, "conductivity_over_relaxation_time_by_axis_1e18_per_ohm_m_s": {"a": {"300 K": [0.015, 0.15, 1.4, 13], "600 K": [0.012, 0.12, 1.1, 10], "900 K": [0.009, 0.09, 0.89, 8.0]}, "c": {"300 K": [0.013, 0.13, 1.2, 9.4], "600 K": [0.0083, 0.083, 0.81, 6.5], "900 K": [0.0055, 0.055, 0.54, 4.5]}}, "fermi_level_below_the_valence_band_top_eV": {"300 K": [-0.14, -0.08, -0.02, 0.07], "600 K": [-0.34, -0.22, -0.1, 0.04], "900 K": [-0.56, -0.38, -0.2, -0.01]}, "conductivity_mass_in_electron_masses": {"300 K": [2.0, 2.0, 2.0, 2.3], "600 K": [2.7, 2.7, 2.7, 3.1], "900 K": [3.6, 3.6, 3.6, 4.1]}, "seebeck_mass_in_electron_masses": {"300 K": [4.3, 4.3, 4.3, 3.6], "600 K": [3.3, 3.3, 3.3, 2.8], "900 K": [2.9, 2.9, 2.9, 2.7]}, "highest_power_factor_over_relaxation_time_1e10_W_per_m_K2_s": {"300 K": 16, "600 K": 20, "900 K": 22}, "doping_at_that_power_factor_per_cm3": {"300 K": 4e+20, "600 K": 6e+20, "900 K": 9e+20}, "seebeck_coefficient_at_that_power_factor_microvolt_per_K": {"300 K": 171, "600 K": 189, "900 K": 192}, "gap_of_these_bands_eV": 2.03}, "structure": {"cell": {"a": 7.087, "c": 19.208}, "sites": [["K", "6c", 0, 0, 0.194], ["Pt", "3a", 0, 0, 0], ["Pt", "9e", 0.5, 0, 0], ["S", "18h", 0.1704, 0.8296, 0.0613]], "relaxed_in": "r²SCAN", "starting_structure": "a measured one from the Crystallography Open Database"}, "ground_state": {"method": "r²SCAN", "program": "dft", "energy_above_hull_meV_per_atom": 0, "magnetic_order": "none"}, "notes_on_the_results": {"notes": ["The bands are r²SCAN's, corrected by a fit to HSE06's own levels at 34 k-points. Near the edges the fit misses a point that is left out of it by about 6 meV, on average.", "The bands have a gap of 2.03 eV, against a gap of 1.32 eV in r²SCAN with spin–orbit coupling.", "Within 0.3 eV of their top, the valence bands have maxima at the zone-boundary point k = (0, 0.5, 1) (3 valleys), at a point near k = (0.28, 0.42, 0.47) (2 valleys, 0.23 eV lower) and at Γ (one valley, 0.25 eV lower). Here k is in the reciprocal axes of the conventional cell. Valleys with a barrier of under 15 meV between them count as one."]}, "run_times": {"this_property": ["r²SCAN+SOC single point with band energies, 5 runs (12 atoms, 50 k-points): from 8 s (bands at 4 k-points) to 33 s (bands at 82 k-points) on 16 vCPUs, summing to 88 s.", "Gaussian-process model of a hybrid's correction to the bands, 3 runs: 2 s each on 4 vCPUs (AMD EPYC), summing to 6 s.", "HSE06+SOC single point with band energies, 2 runs (12 atoms, 16 k-points, light settings): 2.5 min (bands at 18 k-points) and 4.0 min (bands at 12 k-points) on 16 vCPUs.", "BoltzTraP2, band interpolation and Boltzmann transport (12 atoms, 13 bands, 118 irreducible k-points): 9 s on 4 vCPUs (AMD EPYC).", "BoltzTraP2, band interpolation and search for valleys (12 atoms, 13 bands, 118 irreducible k-points): 4 s on 4 vCPUs (AMD EPYC).", "Together these used 2.1 vCPU-hours."]}}